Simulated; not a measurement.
{"formula": "Cs4(SH)2Se", "space_group": "I4/mmm", "property": "relaxed structure and formation energy", "method": {"name": "r²SCAN+rVV10", "program": "dft"}, "notes": ["A learned potential took the relaxation's first steps, and DFT finished it. No distortion of lower symmetry was looked for, except any that an order of spins or orbitals brings, so the crystal may be unstable against one.", "The hull is built from a list of measured and predicted phases of these elements, in the same method. Most of those were relaxed by a learned potential and then loosely by DFT, which in a few left the potential's cell as it was.", "The formation energy leaves out zero-point energy, which matters with so much hydrogen.", "Our list of phases has no other structure of this formula, so none was compared.", "The gap in r²SCAN+rVV10 is typically 20 to 30% too narrow, by our tests."], "structure": {"cell": {"a": 6.15, "c": 15.888}, "sites": [["Cs", "8g", 0, 0.5, 0.1301], ["H", "4e", 0, 0, 0.1753], ["Se", "2a", 0, 0, 0], ["S", "4e", 0, 0, 0.2612]], "relaxed_in": "r²SCAN+rVV10", "before_relaxation": {"source": "a calculated one from the Alexandria database", "space_group": "I4/mmm", "cell": {"a": 6.296, "c": 16.26}, "sites": [["Cs", "8g", 0, 0.5, 0.1287], ["H", "4e", 0, 0, 0.1853], ["Se", "2a", 0, 0, 0], ["S", "4e", 0, 0, 0.2693]]}}, "values": {"formation_energy_eV_per_atom": -1.06, "energy_above_hull_meV_per_atom": 29, "cohesive_energy_eV_per_atom": 2.91, "band_gap_eV": 2.22, "gap_is_direct": false, "least_direct_gap_eV": 2.4, "density_g_per_cm3": 3.74, "volume_Å3_per_atom": 33.38, "magnetic_order": "none", "dimensions_of_bonding": 3, "is_polar": false, "nearest_neighbours_Å": {"H–S": 1.36, "H–Se": 2.79, "Cs–S": 3.53}, "neighbours": {"Cs": "4 S (2 at 3.53 and 2 at 3.71 Å) and 2 Se at 3.71 Å", "H": "1 S at 1.36 Å, facing 1 Se at 2.79 Å (S–H···Se 180°)", "Se": "2 H at 2.79 Å (bonded to other atoms) and 8 Cs at 3.71 Å", "S": "1 H at 1.36 Å and 8 Cs (4 at 3.53 and 4 at 3.71 Å)"}, "shortest_distances_of_other_pairs_Å": {"Cs–Cs": 3.81}, "lowest_mixture_of_other_formulas": [{"formula": "CsSH", "space_group": "I4/m", "share_of_atoms": 0.667, "formation_energy_eV_per_atom": -0.973, "structure_is_from": "the Materials Project"}, {"formula": "Cs2Se", "space_group": "Pnma", "share_of_atoms": 0.333, "formation_energy_eV_per_atom": -1.319, "structure_is_from": "the Materials Project"}], "energy_above_that_mixture_meV_per_atom": 29}, "notes_on_the_results": {"notes": ["The formation energy is relative to bcc Cs, H₂ molecules, trigonal Se and orthorhombic S₈.", "No moments survive from a start with parallel spins.", "The band gap is indirect, from the zone-boundary point k = (0.5, 0.5, 0) to Γ. The least direct gap lies at Γ. Here k is in the reciprocal axes of the conventional cell."], "on_the_method": {"known_error": "On compounds with a large volume per atom in our tests, it missed measured formation enthalpies by 0.06 eV per atom and volumes by 1.7% on average. Its competing phases and elements may have used any of our builds. Put on one zero, their energies agreed within 0.13 meV per atom in nine of ten, but about one magnetic run in fifty ended in another state."}}, "run_times": {"relaxation_and_ground_state": ["The learned potential PET-MAD, first guess at the structure, which DFT may not use (9 atoms): 10 s on 4 vCPUs (AMD EPYC).", "r²SCAN+rVV10 single point, 2 runs (9 atoms): 8 s (147 k-points) and 19 s (32 k-points, spin-polarised) on 4 vCPUs (Intel Xeon).", "r²SCAN+rVV10 relaxation (9 atoms, 32 k-points, 6 steps): 15 s on 4 vCPUs (Intel Xeon).", "r²SCAN+rVV10 single point with band energies, 2 runs (9 atoms, 32 k-points): 9 s (bands at 18 k-points) and 11 s (bands at 40 k-points) on 4 vCPUs (Intel Xeon).", "Together these used 4.8 vCPU-minutes."]}}